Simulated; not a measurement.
{"formula": "Na3Si17", "space_group": "Fd-3m", "property": "sound speeds, the Debye temperature, and rough estimates of the thermal conductivity", "method": {"name": "Christoffel's equation for sound, starting from the crystal as relaxed in OFR2", "program": "VASP 6.6.1", "in_general": "The elastic constants, from strained cells in the ground state's own method, give the speeds and the Debye temperature. Cahill's model gives the conductivity of a glass, and Slack's formula a rough one for the crystal, with no scattering calculated and the anharmonicity guessed from Poisson's ratio. In our test on 51 measured crystals, with r²SCAN's elastic constants, Slack's was typically off by a factor of 2.6, either way. The ground state's own program gives the stresses. Our own scripts fit the elastic constants to them, and apply the published formulas."}, "caution": "Some of these results are doubtful; see the notes after them.", "values": {"longitudinal_sound_speed_of_a_polycrystal_in_km/s": null, "shear_sound_speed_of_a_polycrystal_in_km/s": null, "Debye_mean_of_the_sound_speeds_in_km/s": null, "highest_sound_speed_in_any_direction_in_km/s": null, "lowest_sound_speed_in_any_direction_in_km/s": null, "acoustic_impedance_of_a_polycrystal_in_MRayl": null, "Debye_temperature_from_the_elastic_constants_in_K": null, "least_lattice_thermal_conductivity_at_300_K_by_Cahill's_model_in_W/(m_K)": null, "lattice_thermal_conductivity_at_300_K_by_Slack's_formula_in_W/(m_K)": null}, "structure": {"origin_choice": 2, "cell": {"a": 14.681}, "sites": [["Na", "8a", 0.125, 0.125, 0.125], ["Na", "16d", 0.5, 0.5, 0.5], ["Si", "8b", 0.375, 0.375, 0.375], ["Si", "32e", 0.2821, 0.2821, 0.2821], ["Si", "96g", 0.0674, 0.0674, 0.8712]], "relaxed_in": "OFR2", "starting_structure": "a measured one from the Crystallography Open Database"}, "notes_on_the_results": {"notes": ["Sound, from the elastic constants by VASP's OFR2: there are no speeds to give.", "Stiffness: a strain of about 2% moves atoms by up to 0.58 Å, too far for the stresses to be taken as linear in it, so there are no reliable elastic constants. The crystal is very soft along that motion, or unstable. Atoms of the site Na1 move furthest, one of them roughly along b, under the strain ε₂ = +2%, ε₅ = −3%.", "A linear fit to the stresses all the same gives, in GPa, C₁₁ = 140, C₁₂ = 48.0, C₄₄ = 46.0 (atoms relaxed under strains of about 2%). Hill's mean of those gives a bulk modulus of 78.6 GPa and a shear modulus of 46.0 GPa. These numbers may be far off, and don't count as results."]}, "run_times": {"this_calculation": ["The learned potential PET-OMat, finite-difference Hessian to precondition DFT's relaxation, 2 runs (40 atoms): 13 to 14 s each on 4 vCPUs (AMD EPYC).", "VASP, OFR2 relaxation in a fixed cell for the elastic constants, 2 runs (40 atoms, 6×6×6 k-mesh): 3.9 h (8 steps) and 8.2 h (12 steps) on 32 vCPUs (AMD EPYC).", "Together these used 389 vCPU-hours."]}}